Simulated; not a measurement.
{"formula": "LiCaBr3", "space_group": "P2_1/m", "property": "band gap", "method": {"name": "HSE06, without phonons or spin–orbit coupling, but for the values that name the coupling", "program": "dft"}, "notes": ["The change that spin–orbit coupling makes to the gap is from HSE06 made self-consistent with it."], "caution": "The crystal's structure or ground state is in some doubt; see the notes after the results.", "structure": {"cell": {"a": 6.818, "b": 4.261, "c": 9.981, "beta": 93.91}, "sites": [["Li", "2e", 0.147, 0.25, 0.4194], ["Ca", "2e", 0.3876, 0.25, 0.8286], ["Br", "2e", 0.025, 0.25, 0.6601], ["Br", "2e", 0.4849, 0.25, 0.3382], ["Br", "2e", 0.7463, 0.25, 0.0023]], "relaxed_in": "r²SCAN+rVV10", "starting_structure": "a calculated one from the Alexandria database"}, "values": {"band_gap_eV": 5.97, "gap_type": "direct", "valence_top_at": "Γ", "conduction_bottom_at": "Γ", "least_direct_gap_eV": 5.97, "band_gap_with_spin_orbit_eV": 5.84, "least_direct_gap_with_spin_orbit_eV": 5.84}, "ground_state": {"method": "r²SCAN+rVV10", "program": "dft", "energy_above_hull_meV_per_atom": 15, "band_gap_eV": 5.2, "magnetic_order": "none"}, "notes_on_the_results": {"notes": ["The remaining notes are on the crystal's structure and ground state.", "Learned potentials relaxed some other structures of this formula and put them higher, and DFT didn't calculate them, so one may still be lower."], "on_the_method": {"known_error": "In our tests on ten ionic halides to which it gave 4 to 6 eV, HSE06 was 1.1 to 2.6 eV narrower than the measured band gap."}}, "run_times": {"this_property": ["HSE06 single point with band energies, 2 runs (10 atoms): 7 s (30 k-points, bands at 5 k-points) and 29 s (18 k-points, bands at 6 k-points) on 16 vCPUs.", "r²SCAN+SOC single point with band energies (10 atoms, 24 k-points, with a search for the band edges over many further k-points): 14 s on 16 vCPUs (Intel Xeon).", "HSE06+SOC single point (10 atoms, 18 k-points): 39 s on 16 vCPUs (Intel Xeon).", "r²SCAN single point, 2 runs (10 atoms): 7 s (36 k-points) and 18 s (144 k-points) on 4 vCPUs (Intel Xeon).", "r²SCAN single point with band energies (10 atoms, 36 k-points, bands at 84 k-points): 14 s on 16 vCPUs (AMD EPYC).", "r²SCAN single point with band energies (10 atoms, 36 k-points, bands at 22 k-points): 13 s on 4 vCPUs (Intel Xeon).", "Together these used 30 vCPU-minutes."]}}